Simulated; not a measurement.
{"formula": "Ti5NiSn2", "space_group": "Pm", "property": "orbital make-up of the electronic states", "method": {"name": "r²SCAN, with Löwdin's projections of the states", "program": "our DFT code", "known_error": "In our tests on 61 crystals, our DFT code and VASP agreed within 0.05 eV on a centre and 1 point on a share nine times in ten, but another choice of orbitals often changes a share by 10 to 60% of itself, and typically moves a centre by 0.1 eV, or by 0.3 for an early metal's d and 0.7 for a metal's p."}, "notes": ["Our DFT code projects the states on free atoms' orbitals, made orthogonal by Löwdin's method, and our own script averages over energy, so counts and shares are approximate.", "A shell's centre is the mean energy of the middle 80% of its filled states, over all its element's atoms, and its marks are the means around their 10% and 90% points. Its count includes its share of the bonds, so a formally empty shell has one too.", "Energies are from the Fermi level, and states are counted down to −12 eV, or −17 for Ti 3d, Sn 5s and Sn 5p. A shell may have gaps between its marks, so its centre is a mean and needn't be a level. Weight in a distant band can pull a mark far out, and the centre too.", "Densities of states are of both spins, and are converged to about 5%, except beside narrow peaks and in dips. Those at the Fermi level are averaged over about 0.1 eV, so beside a steep edge they take in its tail.", "The rest of the states lies in shells that aren't named, such as most elements' outer s, or in no orbital, as between the atoms. Most metals' empty p shells aren't projected on, so their neighbours' counts and shares take in part of that weight.", "These states are calculated without spin–orbit coupling, which would split Sn 5p.", "The remaining notes are on the crystal's structure and ground state.", "r²SCAN can give a metal moments that are too large, or that the real one lacks, and can choose the wrong order."], "caution": "The crystal's structure or ground state is in some doubt; see the notes after the results.", "values": {"filled_shells": {"Ti 3d": {"electrons_per_atom": 3.0, "centre_eV": -1.41, "lower_mark_eV": -3.6, "upper_mark_eV": -0.4}, "Ni 3d": {"electrons_per_atom": 8.9, "centre_eV": -1.99, "lower_mark_eV": -2.9, "upper_mark_eV": -1.0}, "Sn 5s": {"electrons_per_atom": 1.4, "centre_eV": -8.28, "lower_mark_eV": -9.4, "upper_mark_eV": -5.1}, "Sn 5p": {"electrons_per_atom": 3.3, "centre_eV": -3.19, "lower_mark_eV": -5.0, "upper_mark_eV": -1.3}}, "states_at_the_fermi_level_per_eV_per_atom": 0.49, "mean_states_per_eV_per_atom_in_ranges_from_the_fermi_level": {"−1.5 to 0 eV": 1.02, "−0.3 to 0 eV": 0.58, "0 to 0.3 eV": 0.69, "0 to 1.5 eV": 0.91}, "shares_at_the_fermi_level_percent": {"Ti 3d": 77, "Ni 3d": 11, "Sn 5p": 6, "the rest": 7}, "states_at_the_fermi_level_per_eV_per_atom_of_its_element": {"Ti 3d": 0.6, "Ni 3d": 0.41, "Sn 5s": 0.008, "Sn 5p": 0.11}}, "structure": {"cell": {"a": 5.672, "b": 4.618, "c": 5.86, "beta": 116.26}, "sites": [["Ti", "1a", 0, 0, 0], ["Ti", "1a", 0.0374, 0, 0.4831], ["Ti", "1a", 0.5182, 0, 0.5109], ["Ti", "1b", 0.2994, 0.5, 0.2313], ["Ti", "1b", 0.3665, 0.5, 0.7166], ["Ni", "1b", 0.8265, 0.5, 0.2117], ["Sn", "1a", 0.5146, 0, 0.0272], ["Sn", "1b", 0.8485, 0.5, 0.6801]], "relaxed_in": "r²SCAN", "starting_structure": "a calculated one from the Open Quantum Materials Database"}, "ground_state": {"method": "r²SCAN", "program": "our DFT code", "energy_above_hull_meV_per_atom": 96, "magnetic_order": "antiferromagnetic"}, "notes_on_the_results": {"notes": ["Within 1.5 eV of the Fermi level the density of states, per eV and atom and averaged over about 0.1 eV, is highest (1.54) at −0.70 eV. It stays above half of that from −2.88 to −0.23 eV, which reaches beyond those 1.5 eV. Within 1.5 eV of the Fermi level it is lowest (0.45) at −0.05 eV.", "The remaining notes are on the crystal's structure and ground state.", "The crystal's relaxation began in space group Amm2 with 8 atoms in the primitive cell, and didn't keep that symmetry.", "Against the structure on which the magnetic orders were first compared, the lowest one's relaxation strains the crystal by up to 4.4% and shifts atoms by up to 0.29 Å."]}, "run_times": {"this_property": ["Our DFT code, r²SCAN single point with density of states (16 atoms, 192 k-points, 1,078-point k-mesh for the density of states, spin-polarised): 5.1 min on 16 vCPUs (AMD EPYC)."]}}